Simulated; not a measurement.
{"formula": "CrSnTe3", "space_group": "P2_1/m", "property": "relaxed structure and formation energy", "method": {"name": "r²SCAN+rVV10", "program": "dft", "known_error": "On layered crystals in our tests, it missed measured formation enthalpies by 0.08 eV per atom and volumes by 1.9% on average. Its competing phases and elements may have used any of our builds. Put on one zero, their energies agreed within 0.13 meV per atom in nine of ten, but about one magnetic run in fifty ended in another state."}, "notes": ["A learned potential took the relaxation's first steps, and DFT finished it. No distortion of lower symmetry was looked for, except any that an order of spins or orbitals brings, so the crystal may be unstable against one.", "The values with spin–orbit coupling rest on a further run, with no atom moved and the spins started along c. All the others leave it out.", "The hull is built from a list of measured and predicted phases of these elements, in the same method. Most of those were relaxed by a learned potential and then loosely by DFT, which in a few left the potential's cell as it was.", "In our tests the cohesive energies of 22 transition metals missed by 0.4 eV per atom on average, and a compound carries its elements' errors in proportion.", "The states at the Fermi level are averaged over about 0.1 eV.", "A label such as Te1 counts that element's sites, in the structure's order.", "The formation energy is relative to antiferromagnetic bcc Cr, grey Sn and trigonal Te.", "r²SCAN+rVV10 can give a metal moments that are too large, or that the real one lacks, and can choose the wrong order."], "caution": "Some of these results are doubtful; see the notes after them.", "structure": {"cell": {"a": 7.201, "b": 4.07, "c": 9.908, "beta": 90.14}, "sites": [["Cr", "2e", 0.0761, 0.25, 0.3258], ["Sn", "2e", 0.4242, 0.25, 0.6982], ["Te", "2e", 0.067, 0.25, 0.8278], ["Te", "2e", 0.3777, 0.25, 0.1554], ["Te", "2e", 0.7842, 0.25, 0.5098]], "relaxed_in": "r²SCAN+rVV10", "before_relaxation": {"source": "a calculated one from the Alexandria database", "space_group": "P2_1/m", "cell": {"a": 7.321, "b": 4.103, "c": 9.94, "beta": 90.41}, "sites": [["Cr", "2e", 0.0719, 0.25, 0.3247], ["Sn", "2e", 0.4306, 0.25, 0.6957], ["Te", "2e", 0.0707, 0.25, 0.8246], ["Te", "2e", 0.3672, 0.25, 0.1567], ["Te", "2e", 0.7915, 0.25, 0.512]]}}, "values": {"formation_energy_eV_per_atom": -0.323, "energy_above_hull_meV_per_atom": 24, "cohesive_energy_eV_per_atom": 3.27, "band_gap_eV": 0.0, "states_at_fermi_level_per_eV_per_atom": 0.37, "unenhanced_sommerfeld_coefficient_mJ_per_K2_per_mol_of_atoms": 0.86, "density_g_per_cm3": 6.33, "volume_Å3_per_atom": 29.04, "magnetic_order": "ferromagnetic", "kind_of_order_is_decided_in_this_method": false, "net_moment_μB_per_formula_unit": 3.0, "formation_energy_with_spin_orbit_eV_per_atom": -0.32, "band_gap_with_spin_orbit_eV": 0.0, "states_at_fermi_level_with_spin_orbit_per_eV_per_atom": 0.38, "dimensions_of_bonding": 2, "is_polar": false, "nearest_neighbours_Å": {"Cr–Te": 2.74, "Sn–Te": 2.88}, "neighbours": {"Cr": "6 Te (2 at 2.74, 1 at 2.75 and 3 at 2.79 Å) [CrTe₆ octahedron, angles 84 to 96°]", "Sn": "6 Te (3 at 2.88, 1 at 3.20 and 2 at 3.26 Å)", "Te1": "2 Cr at 2.74 Å and 1 Sn at 2.88 Å", "Te2": "1 Cr at 2.75 Å and 2 Sn at 2.88 Å", "Te3": "3 Cr at 2.79 Å and 3 Sn (1 at 3.20 and 2 at 3.26 Å)"}, "lowest_mixture_of_other_formulas": [{"formula": "Cr5Te8", "space_group": "C2/m", "share_of_atoms": 0.52, "formation_energy_eV_per_atom": -0.442, "structure_is_from": "the Materials Project"}, {"formula": "Sn3Te4", "space_group": "R-3m", "share_of_atoms": 0.467, "formation_energy_eV_per_atom": -0.252, "structure_is_from": "Alexandria"}, {"formula": "Te", "share_of_atoms": 0.013}], "energy_above_that_mixture_meV_per_atom": 24}, "notes_on_the_results": {"notes": ["Another state ties with parallel spins, which are shown by convention.", "Through its 6 Te, Cr shares edges with 4 Cr and 5 Sn, and corners with 3 Sn. Through its 6 Te, Sn shares edges with 5 Cr and 4 Sn, and corners with 3 Cr.", "The strongest bonds, judged by their lengths, form layers, and the shortest contact between those is Te–Te at 3.94 Å.", "Another structure of this formula, one built by analogy with a form of CrGeTe₃, in space group R-3, lies 33 meV per atom above the crystal.", "The magnetic order is undecided, since the lowest states are too close to rank with confidence."]}, "run_times": {"relaxation_and_ground_state": ["The learned potential PET-OMat, first guess at the structure, which DFT may not use (10 atoms): 7 s on 4 vCPUs (Intel Xeon).", "r²SCAN+rVV10 single point (10 atoms, 36 k-points, spin-polarised): 15 s on 4 vCPUs (AMD EPYC).", "r²SCAN+rVV10 single point, 13 runs (spin-polarised, light settings): from 8 s (10 atoms, 120 k-points) to 19 s (20 atoms, 60 k-points) on 16 vCPUs (AMD EPYC), summing to 2.8 min.", "r²SCAN+rVV10 relaxation, 5 runs (spin-polarised): from 39 s (10 atoms, 288 k-points, 4 steps) to 79 s (20 atoms, 144 k-points, 4 steps) on 16 vCPUs (AMD EPYC), summing to 4.5 min.", "r²SCAN+rVV10 single point with band energies (10 atoms, 288 k-points, bands at 234 k-points, spin-polarised): 34 s on 16 vCPUs (AMD EPYC).", "r²SCAN+rVV10 single point with density of states (10 atoms, 72 k-points, 576-point k-mesh for the density of states, spin-polarised): 32 s on 16 vCPUs (AMD EPYC).", "r²SCAN+rVV10+SOC single point with density of states (10 atoms, 72 k-points, 576-point k-mesh for the density of states): 56 s on 16 vCPUs (AMD EPYC).", "Together these used 2.5 vCPU-hours."]}}